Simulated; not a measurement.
{"formula": "La5Pt2O12", "space_group": "C2/m", "property": "a calculation that gave no result", "of": {"calculation": "the phonons' Boltzmann equation", "settings": {"functional": "r2SCAN", "temperature": 300, "grain": 100}}, "method": {"name": "the phonons' Boltzmann equation, for the crystal as relaxed in r²SCAN", "program": "dft"}, "notes": ["The remaining notes are on the crystal's structure and ground state.", "Without a U, r²SCAN can turn an insulating oxide or halide with moments into a metal.", "r²SCAN can give a metal moments that are too large, or that the real one lacks, and can choose the wrong order."], "caution": "The crystal's structure or ground state is in some doubt; see the notes after the results.", "structure": {"cell": {"a": 13.006, "b": 6.159, "c": 7.675, "beta": 107.09}, "sites": [["La", "2a", 0, 0, 0], ["La", "4i", 0.3049, 0, 0.1425], ["La", "4i", 0.3043, 0, 0.6627], ["Pt", "4h", 0, 0.2467, 0.5], ["O", "4i", 0.0001, 0, 0.3329], ["O", "4i", 0.4992, 0, 0.6687], ["O", "8j", 0.153, 0.2472, 0.0763], ["O", "8j", 0.1606, 0.2602, 0.5805]], "relaxed_in": "r²SCAN", "starting_structure": "a calculated one from the Alexandria database"}, "ground_state": {"method": "r²SCAN", "program": "dft", "energy_above_hull_meV_per_atom": 0, "magnetic_order": "ferromagnetic", "kind_of_order_is_decided_in_this_method": false}, "notes_on_the_results": {"notes": ["The conductivity isn't settled, since in 2 of the first 2 pairs of displaced supercells the electrons settled with other magnetic moments than the crystal's at rest. The supercells have other k-points and another smearing than the ground state, which can change a metal's moments too.", "The remaining notes are on the crystal's structure and ground state.", "The magnetic order is undecided, since the lowest states are too close to rank with confidence.", "Spin–orbit coupling takes the ground state's density of states at the Fermi level from 0.30 to 0.42 per eV per atom."]}, "run_times": {"this_calculation": ["Drawing of randomly displaced supercells: 2 s on 4 vCPUs (Intel Xeon).", "r²SCAN single point, 4 runs (spin-polarised): from 64 s (57 atoms, 3×3×3 k-mesh) to 2.0 min (95 atoms, 12 k-points) on 16 vCPUs (AMD EPYC), summing to 5.6 min.", "Together these used 90 vCPU-minutes."]}}